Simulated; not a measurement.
{"formula": "V5CrRu2", "space_group": "I4/mmm", "property": "magnetocrystalline anisotropy and orbital moments", "method": {"name": "r²SCAN with spin–orbit coupling, in the projected form, by second variation, summed by tetrahedra, without the spins' canting", "program": "dft", "known_error": "On 20 ferromagnetic metals in our tests, given their measured structures and orders, it had the measured easy direction for 16 and the anisotropy constant within a factor of two for 10, but another order can reverse its sign. r²SCAN has no unique form for spins that can tilt. On 60 random magnets with small cells, in the DFT code but with smearing, older PAW data and coarser k-meshes, the spin–orbit part in its multicollinear form, which we trust less, differed from the projected form's by a median of 21%, and had the other sign for 6."}, "notes": ["The anisotropy is for 0 K, and includes the dipolar energy. We haven't tested the orbital moments against measurements.", "An element's sites are numbered as they come in the structure.", "The remaining notes are on the crystal's structure and ground state.", "r²SCAN puts the magnetic metals Cr, Fe and Co too low in energy beside many of their compounds, so one that has been made can seem unstable, most of all where that element is among its competing phases.", "r²SCAN can give a metal moments that are too large, or that the real one lacks, and can choose the wrong order."], "values": {"anisotropy_constant_MJ_per_m3": 0.052, "anisotropy_energy_meV_per_magnetic_atom": 0.017, "easy_axis": "c", "direction_is_clear_of_the_k_point_error": true, "spin_magnetisation_T": 0.07, "orbital_moments_μB": {"spins along c": {"V1": -0.005, "V2": -0.008, "Cr": -0.003, "Ru": 0.012}, "spins along a": {"V1": -0.004, "V2": -0.008, "Cr": -0.001, "Ru": 0.01}}}, "structure": {"cell": {"a": 4.181, "c": 11.905}, "sites": [["V", "2a", 0, 0, 0], ["V", "8g", 0, 0.5, 0.1215], ["Cr", "2b", 0, 0, 0.5], ["Ru", "4e", 0, 0, 0.2505]], "relaxed_in": "r²SCAN", "starting_structure": "a calculated one from the Alexandria database"}, "ground_state": {"method": "r²SCAN", "program": "dft", "energy_above_hull_meV_per_atom": 22, "magnetic_order": "ferrimagnetic"}, "notes_on_the_results": {"notes": ["Spin–orbit coupling is added to the collinear state by second variation. In r²SCAN the spin moments within atomic spheres are V1 0.71, V2 −0.37, Cr 1.07, Ru 0.19 μB. The magnetic atoms are taken to be those of V1 and Cr.", "The easy axis is c. Spins at right angles to it, along a, cost 0.0169 meV per magnetic atom more, so K = 0.052 MJ/m³, to within about 0.023 from the k-points and how they are summed.", "In meV per magnetic atom, the energy along a less that along c is made of +0.0070 from spin–orbit coupling in second variation with smearing, +0.0137 from removing the smearing and −0.0038 from the dipolar fields between the atoms (without a sample's shape). Half the change in each element's spin–orbit energy is V −0.0002, Cr +0.0007, Ru +0.0058. That splits what two elements cause together equally between them, and would add up to the first part if second order were exact. The shares leave out what removing the smearing adds, so they are at best a rough guide to which element causes the anisotropy.", "Orbital moments are means over a site's atoms, projected on orthogonalised (Löwdin) atomic orbitals, in second variation, and positive where parallel to the atom's spin.", "The anisotropy field 2|K|/M would be 1.84 T and the hardness 3.60, but no field, magnetic hardness or energy product is given as a value where μ₀M is under 0.2 T.", "The dipolar part is summed over the spin density of the run without spin–orbit coupling. It leaves out each atom's field on itself, taking an atom to be all the points that lie nearest to it. With touching spheres as the atoms, it would be −0.0037 meV per magnetic atom, in place of −0.0038.", "In its projected form, r²SCAN sees the spin density only along the direction that is being tested, so a tilt of the spins away from that direction has no exchange field. Symmetry lets the spins cant when they lie along some of these directions. The projected form leaves out the energy of that canting, which can exceed the whole anisotropy, and reverse its sign.", "The finest k-mesh has 4,096 points. The directions' energies are summed on it by tetrahedra, which have no smearing but converge more slowly with the k-mesh. The density, the spin and orbital moments and the elements' shares have a Gaussian smearing of 0.1 eV. The PAW data and the cutoff, of 528 eV, are the defaults of the DFT code."]}, "run_times": {"this_property": ["r²SCAN single point (8 atoms, 512 k-points, spin-polarised): 24 s on 4 vCPUs (Intel Xeon).", "NumPy and SciPy, dipolar sum over the spin density: 3 s on 4 vCPUs (Intel Xeon).", "r²SCAN single point with force-theorem magnetic anisotropy, continued from the converged state, 2 runs (8 atoms, 512 k-points, spin-polarised): 59 s and 3.4 min (4,096-point k-mesh for the non-self-consistent bands) on 4 vCPUs (Intel Xeon).", "Together these used 19 vCPU-minutes."]}}